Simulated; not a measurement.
{"formula": "TaCl5", "space_group": "C2/m", "property": "relaxed structure and ground state", "method": {"name": "vdW-DF2", "program": "VASP 6.6.1", "in_general": "The crystal is relaxed with density functional theory in VASP, a plane-wave PAW code, using vdW-DF2, a nonlocal van der Waals functional, with spin. DFT starts from a learned potential's guess (PET-MAD or PET-OMat) where that lies near the starting structure, and from the starting structure too where the guess goes far. A few collinear magnetic orders are tried wherever a moment survives, and the relaxation keeps the starting symmetry unless such an order lowers it. All this is at 0 K, for perfectly ordered crystals, without zero-point energy, spin–orbit coupling or a Hubbard U. VASP gives the energies, forces and stresses, and our own optimiser moves the atoms and the cell, with the stress corrected for the finite cutoff."}, "structure": {"cell": {"a": 18.698, "b": 18.294, "c": 5.968, "beta": 90.55}, "sites": [["Ta", "4g", 0, 0.1111, 0], ["Ta", "8j", 0.1667, 0.3888, 0.4783], ["Cl", "4i", 0.0524, 0, 0.2259], ["Cl", "4i", 0.2811, 0, 0.7444], ["Cl", "4i", 0.3858, 0, 0.2997], ["Cl", "8j", 0.0561, 0.1916, 0.242], ["Cl", "8j", 0.0653, 0.4015, 0.2431], ["Cl", "8j", 0.1014, 0.0982, 0.7712], ["Cl", "8j", 0.1107, 0.3085, 0.7183], ["Cl", "8j", 0.2228, 0.3085, 0.2386], ["Cl", "8j", 0.2319, 0.0983, 0.287]], "relaxed_in": "vdW-DF2", "starting_structure": "a measured one from the Crystallography Open Database", "before_relaxation": {"space_group": "C2/m", "cell": {"a": 18.278, "b": 17.766, "c": 5.85, "beta": 90.62}, "sites": [["Ta", "4g", 0, 0.1106, 0], ["Ta", "8j", 0.1667, 0.3893, 0.4772], ["Cl", "4i", 0.052, 0, 0.225], ["Cl", "4i", 0.2806, 0, 0.7446], ["Cl", "4i", 0.3858, 0, 0.3014], ["Cl", "8j", 0.056, 0.1915, 0.2408], ["Cl", "8j", 0.0651, 0.4019, 0.244], ["Cl", "8j", 0.1021, 0.0974, 0.7735], ["Cl", "8j", 0.1109, 0.3089, 0.7155], ["Cl", "8j", 0.2226, 0.3087, 0.2389], ["Cl", "8j", 0.2316, 0.0976, 0.2893]]}}, "values": {"volume_Å3_per_atom": 28.35, "density_g_per_cm3": 3.5, "formation_energy_eV_per_atom": -1.633, "band_gap_eV": 2.52, "least_direct_gap_eV": 2.53, "magnetic_order": "none"}, "measured": ["Measured at 193 K: a = 18.278 Å, b = 17.766 Å, c = 5.850 Å and β = 90.62° (Rabe and Müller, Zeitschrift für Kristallographie - New Crystal Structures 215, 1, 2000; COD 8101222). The relaxed volume is 7.5% larger. In the measured cell, the relaxed fractional coordinates put every atom within 0.03 Å of its measured place."], "notes_on_the_results": {"notes": ["Relaxed TaCl₅: space group C2/m, 36 atoms in the primitive cell, 28.35 Å³ per atom, 3.50 g/cm³", "Neighbours: Ta1 and Ta2 have 6 Cl at 2.31 to 2.62 Å [TaCl₆ octahedron, uneven bonds, angles 78 to 101°]. Cl1, Cl2 and Cl3 have 2 Ta at 2.62 Å (102° apart). Cl4, Cl5, Cl6, Cl7, Cl8 and Cl9 have 1 Ta at 2.31 to 2.36 Å.", "The strongest bonds, judged by their lengths, form separate Ta₂Cl₁₀ groups, and the shortest contact between those is Cl–Cl at 3.67 Å.", "DFT ends in this structure both from the starting structure and from a learned potential's guess.", "Formation energy: −1.633 eV per atom, from bcc Ta (space group Im-3m) and Cl₂ molecules.", "Magnetism: no moments survive from a start with parallel spins.", "Band gap (vdW-DF2): 2.52 eV, indirect, from Γ to a point near k = (0.5, 0, 0.17). At their nearest, the two edges' k-points lie 0.24 Å⁻¹ apart. The least direct gap is 2.53 eV, at Γ. Here k is in the reciprocal axes of the conventional cell."]}, "run_times": {"this_calculation": ["The learned potential PET-MAD, first guess at the structure, which DFT may not use (36 atoms): 17 s on 4 vCPUs (AMD EPYC).", "VASP, vdW-DF2 single point, 2 runs (36 atoms, spin-polarised, light settings): 7.2 min (6 k-points) and 14 min (4 k-points) on 32 vCPUs (AMD EPYC).", "The learned potential PET-OMat, finite-difference Hessian to precondition DFT's relaxation, 3 runs (36 atoms): 12 to 13 s each on 4 vCPUs (AMD EPYC), summing to 37 s.", "VASP, vdW-DF2 relaxation, 3 runs (36 atoms): from 15 min (4 k-points, 5 steps) to 24 min (4 k-points, 10 steps) on 32 vCPUs, summing to 60 min.", "VASP, vdW-DF2 single point with band energies (36 atoms, 12 k-points, bands at 63 k-points): 10 min on 32 vCPUs (Intel Xeon).", "Together these used 49 vCPU-hours."]}}